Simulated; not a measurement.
{"formula": "C10H16O2", "space_group": "P2_1", "property": "refractive index and optical absorption", "method": {"name": "r²SCAN+rVV10 by independent particles, moved to HSE06's gap, without excitons, local fields, phonons or spin–orbit coupling", "program": "dft", "known_error": "In our tests on three crystals of molecules or rare-gas atoms the refractive index was 6 to 9% too high, partly because their relaxed cells are denser than the measured ones."}, "notes": ["The onsets rest on HSE06's gap, which is too narrow in such crystals, and leave out excitons, which lower a real edge and so take back much of that error, or reverse it. In our two tests, that gap lay 0.3 and 0.4 eV above the measured edge of absorption.", "Coordinates of k are in the reciprocal axes of the conventional cell.", "The remaining notes are on the crystal's structure and ground state.", "In a crystal of molecules, the gap in r²SCAN+rVV10 was typically 35 to 45% narrower than by G₀W₀ in our tests."], "caution": "The crystal's structure or ground state is in some doubt; see the notes after the results.", "values": {"refractive_index_at_long_wavelengths": 1.64, "electronic_permittivity": 2.69, "refractive_index_at_589_nm": 1.66, "refractive_index_at_589_nm_by_polarisation": {"nearly perpendicular to the ab plane": 1.61, "along b": 1.64, "at 4° from a": 1.71}, "birefringence_at_long_wavelengths": 0.086, "birefringence_at_589_nm": 0.097, "abbe_number": 51, "onset_of_direct_absorption_at_1_per_μm_eV": 6.2, "onset_above_band_gap_eV": 0.01, "onset_of_direct_absorption_at_10_per_μm_eV": 6.26, "direct_absorption_at_589_nm_per_μm": 0, "efficiency_of_an_ideal_solar_cell_0.5_μm_thick_by_direct_absorption_percent": 0.0}, "structure": {"cell": {"a": 8.431, "b": 5.915, "c": 8.703, "beta": 98.35}, "sites": [["C", "2a", 0.038, 0, 0.188], ["C", "2a", 0.1629, 0.2809, 0.3899], ["C", "2a", 0.1831, 0.057, 0.307], ["C", "2a", 0.3041, 0.3575, 0.1796], ["C", "2a", 0.252, 0.0422, 0.8029], ["C", "2a", 0.331, 0.1103, 0.2271], ["C", "2a", 0.3724, 0.6666, 0.7401], ["C", "2a", 0.4528, 0.4925, 0.176], ["C", "2a", 0.3991, 0.9072, 0.7911], ["C", "2a", 0.4887, 0.0742, 0.3337], ["H", "2a", 0.0121, 0.134, 0.1014], ["H", "2a", 0.0405, 0.3105, 0.4129], ["H", "2a", 0.0598, 0.843, 0.1281], ["H", "2a", 0.0669, 0.4756, 0.754], ["H", "2a", 0.2117, 0.7391, 0.3686], ["H", "2a", 0.2445, 0.2833, 0.5002], ["H", "2a", 0.2291, 0.3682, 0.0655], ["H", "2a", 0.1779, 0.9607, 0.8805], ["H", "2a", 0.1775, 0.0517, 0.6893], ["H", "2a", 0.3305, 0.0075, 0.1223], ["H", "2a", 0.2807, 0.2129, 0.8453], ["H", "2a", 0.2611, 0.6565, 0.6587], ["H", "2a", 0.3545, 0.5647, 0.842], ["H", "2a", 0.4369, 0.6671, 0.1375], ["H", "2a", 0.4864, 0.159, 0.4451], ["H", "2a", 0.5046, 0.8942, 0.359], ["O", "2a", 0.2092, 0.8853, 0.4208], ["O", "2a", 0.2048, 0.4547, 0.2889]], "relaxed_in": "r²SCAN+rVV10", "starting_structure": "a measured one from the Crystallography Open Database"}, "ground_state": {"method": "r²SCAN+rVV10", "program": "dft", "energy_above_hull_meV_per_atom": 137, "magnetic_order": "none"}, "notes_on_the_results": {"notes": ["Every transition is moved up by 1.00 eV, which makes the least direct gap 6.19 eV, as in HSE06. That is also its band gap, to within 0.02 eV.", "The transition across r²SCAN+rVV10's least direct gap, at the zone-boundary point k = (0.5, 0, −0.5), is weak: its Kane energy 2|p|²/m is 0.20 eV, as a mean over polarisations. The first transition at that point whose mean Kane energy is 1 eV or more lies 0.14 eV higher. But absorption is strong just above that gap, so the transition across the least direct gap doesn't describe the edge.", "Some polarisation reaches 1 per μm at 6.19 eV, and at 6.28 eV all of them do, a spread of 0.09 eV. The first polarisation lies along b and the last along c, 90° apart.", "Up to 13 eV, the mean ε₂, smoothed by 0.1 eV, has a peak of 4.7 at 6.4 eV.", "The remaining notes are on the crystal's structure and ground state.", "The crystal's relaxation moved far from the starting structure.", "Its volume ends 10% smaller and its cell's a ends 6% shorter than in the measured structure from which it began. The calculation leaves out thermal and zero-point expansion.", "Another structure of this formula, in space group C2/c, made of separate C₅H₈O molecules, lies 18 meV per atom below the crystal."]}, "run_times": {"this_property": ["HSE06 single point with band energies (56 atoms, 18 k-points, bands at 7 k-points): 41 s on 16 vCPUs (AMD EPYC).", "r²SCAN+rVV10 single point with independent-particle optics (56 atoms, 48 k-points, 24-point k-mesh for the optics, 185 bands, k·p interpolation between the k-points): 38 s on 16 vCPUs (AMD EPYC).", "r²SCAN+rVV10 single point with independent-particle optics (56 atoms, 48 k-points, 1 k-point for the optics, 84 empty bands): 27 s on 16 vCPUs (AMD EPYC).", "Together these used 28 vCPU-minutes."]}}